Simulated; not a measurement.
{"formula": "Ni4ZnSi", "space_group": "C2/m", "property": "orbital make-up of the electronic states", "method": {"name": "r²SCAN, with Löwdin's projections of the states", "program": "our DFT code", "known_error": "In our tests on 61 crystals, our DFT code and VASP agreed within 0.05 eV on a centre and 1 point on a share nine times in ten, but another choice of orbitals often changes a share by 10 to 60% of itself, and typically moves a centre by 0.1 eV, or by 0.3 for an early metal's d and 0.7 for a metal's p."}, "notes": ["Our DFT code projects the states on free atoms' orbitals, made orthogonal by Löwdin's method, and our own script averages over energy, so counts and shares are approximate.", "A shell's centre is the mean energy of the middle 80% of its filled states, over all its element's atoms, and its marks are the means around their 10% and 90% points. Its count includes its share of the bonds, so a formally empty shell has one too.", "In our tests against measurement (in arXiv:1505.05245 and arXiv:2007.11150), r²SCAN put the d states of Zn and Cd 1.6 to 3.2 eV too high.", "Energies are from the Fermi level, and states are counted down to −12 eV, or −17 for Zn 3d and Si 3p. A shell may have gaps between its marks, so its centre is a mean and needn't be a level. Weight in a distant band can pull a mark far out, and the centre too.", "Densities of states are of both spins, and are converged to about 5%, except beside narrow peaks and in dips. Those at the Fermi level are averaged over about 0.1 eV, so beside a steep edge they take in its tail.", "The rest of the states lies in shells that aren't named, such as most elements' outer s, or in no orbital, as between the atoms. Most metals' empty p shells aren't projected on, so their neighbours' counts and shares take in part of that weight."], "values": {"filled_shells": {"Ni 3d": {"electrons_per_atom": 9.0, "centre_eV": -1.96, "lower_mark_eV": -3.9, "upper_mark_eV": -0.6}, "Zn 3d": {"electrons_per_atom": 10.0, "centre_eV": -7.47, "lower_mark_eV": -7.9, "upper_mark_eV": -6.8}, "Si 3p": {"electrons_per_atom": 3.1, "centre_eV": -5.31, "lower_mark_eV": -8.9, "upper_mark_eV": -1.9}}, "states_at_the_fermi_level_per_eV_per_atom": 0.53, "mean_states_per_eV_per_atom_in_ranges_from_the_fermi_level": {"−1.5 to 0 eV": 1.58, "−0.3 to 0 eV": 0.63, "0 to 0.3 eV": 0.49, "0 to 1.5 eV": 0.38}, "shares_at_the_fermi_level_percent": {"Ni 3d": 75, "Si 3p": 8, "Zn 3d": 1, "the rest": 17}, "states_at_the_fermi_level_per_eV_per_atom_of_its_element": {"Ni 3d": 0.59, "Zn 3d": 0.016, "Si 3p": 0.25}}, "structure": {"cell": {"a": 8.595, "b": 2.589, "c": 6.357, "beta": 112.21}, "sites": [["Ni", "4i", 0.3294, 0, 0.1848], ["Ni", "4i", 0.3491, 0, 0.654], ["Zn", "2a", 0, 0, 0], ["Si", "2c", 0, 0, 0.5]], "relaxed_in": "r²SCAN", "starting_structure": "a calculated one from the Alexandria database"}, "ground_state": {"method": "r²SCAN", "program": "our DFT code", "energy_above_hull_meV_per_atom": 92, "magnetic_order": "none"}, "notes_on_the_results": {"notes": ["Within 1.5 eV of the Fermi level the density of states, per eV and atom and averaged over about 0.1 eV, is highest (2.47) at −0.70 eV. Within 1.5 eV of the Fermi level it is lowest (0.26) at the upper end of that range."]}, "run_times": {"this_property": ["Our DFT code, r²SCAN single point with density of states (6 atoms, 15×15×15 k-mesh, 27×27×27 k-mesh for the density of states): 80 s on 16 vCPUs (AMD EPYC)."]}}